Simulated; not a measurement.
{"formula": "Mn2CoPt", "space_group": "P4/mmm", "property": "magnetic moments under pressure", "method": {"name": "r²SCAN, from cells of slightly less and more volume with the shape and atoms relaxed, at 0 K", "program": "dft", "known_error": "In our tests of r²SCAN on three strongly magnetic metals, the net moment's fall with pressure was within 12% of the measured one in two of them, but three times too small in YFe₂, and in 29 crystals whose d ln m/d ln V was 1 or more, another meta-GGA found no magnetic order in half, and typically differed by a factor of two in the rest."}, "notes": ["r²SCAN can give V, Cr or Mn moments that are too large, or that the real metal lacks, and may then make it far too soft. In one test, on ten metals in which a third or more of the atoms were of those elements and had at least 1 μB, three bulk moduli were 24 to 43% below the measured ones, and the rest within 18%.", "The values leave out spin–orbit coupling.", "The remaining notes are on the crystal's structure and ground state.", "r²SCAN puts the magnetic metals Cr, Fe and Co too low in energy beside many of their compounds, so one that has been made can seem unstable, most of all where that element is among its competing phases.", "r²SCAN can give a metal moments that are too large, or that the real one lacks, and can choose the wrong order.", "r²SCAN's large moments on Mn made several metals' volumes over 5% too large in our tests."], "structure": {"cell": {"a": 2.956, "c": 6.087}, "sites": [["Mn", "2g", 0, 0, 0.2275], ["Co", "1c", 0.5, 0.5, 0], ["Pt", "1d", 0.5, 0.5, 0.5]], "relaxed_in": "r²SCAN", "starting_structure": "a calculated one from the Alexandria database"}, "values": {"log_moment_slope_with_log_volume": 0.25, "hydrostatic_bulk_modulus_GPa": 185}, "ground_state": {"method": "r²SCAN", "program": "dft", "energy_above_hull_meV_per_atom": 48, "magnetic_order": "ferromagnetic"}, "notes_on_the_results": {"notes": ["With 2% less and more volume (steps of 0.02 in ln V), and the shape and atoms relaxed, in the same magnetic order, the pressure changes by +3.91 and −3.49 GPa, which is a bulk modulus of 185 GPa. Each 1% of volume changes a by 0.32% and c by 0.36%.", "The integral of the spin density's size, which is 2.43 μB per atom, changes by −0.47% when squeezed and by +0.53% when stretched, so d ln m/d ln V is 0.25. The net moment changes by −0.021 and +0.029 μB per formula unit."]}, "run_times": {"this_property": ["r²SCAN relaxation in a fixed cell, 5 runs (4 atoms, 3,872 k-points, spin-polarised): from 17 s (1 step) to 28 s (2 steps) on 16 vCPUs (Intel Xeon), summing to 1.8 min."]}}